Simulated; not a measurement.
{"formula": "Au8Zn2Si", "space_group": "Cm", "property": "Bader charges", "method": {"name": "r²SCAN, with Bader's analysis of the density", "program": "our DFT code", "known_error": "In our tests on over 100 crystals, our DFT code's and VASP's mean charges of an element differed by 0.01 e in the median, and by about 0.3 e at most, in perchlorates, where our DFT code's match a calculation with all the electrons."}, "notes": ["Sites are numbered by element in the order of the structure's list, and are given only where an element's atoms differ by 0.05 e or more.", "A Bader charge is not an oxidation state: in a salt it's usually smaller, and in an alloy it also counts how the atoms share the space.", "Our own script averages the atoms' charges, and gives any maximum of the density on a bond between two like atoms of a non-metal or metalloid to those atoms.", "Electrons between the atoms, as in an electride, count as an atom's unless the density has a maximum there.", "The values leave out spin–orbit coupling."], "structure": {"cell": {"a": 7.15, "b": 12.816, "c": 4.631, "beta": 115.24}, "sites": [["Au", "2a", 0, 0, 0], ["Au", "2a", 0.4912, 0, 0.4407], ["Au", "4b", 0.1141, 0.3711, 0.0308], ["Au", "4b", 0.1876, 0.1094, 0.5819], ["Au", "4b", 0.3626, 0.3038, 0.6915], ["Zn", "4b", 0.299, 0.1888, 0.1602], ["Si", "2a", 0.8449, 0, 0.4176]], "relaxed_in": "r²SCAN", "starting_structure": "a calculated one from the Alexandria database"}, "values": {"mean_charges_e": {"Au": -0.3, "Zn": 0.68, "Si": 1.0}, "charges_of_unlike_sites_e": {"Au1": -0.38, "Au2": -0.24, "Au3": -0.35, "Au4": -0.28, "Au5": -0.24}, "mean_basin_volumes_Å3": {"Au": 19.7, "Zn": 12.1, "Si": 10.2}}, "ground_state": {"method": "r²SCAN", "program": "our DFT code", "energy_above_hull_meV_per_atom": 43, "magnetic_order": "none"}, "run_times": {"this_property": ["Our DFT code, r²SCAN single point with Bader charges (11 atoms, 539 k-points): 25 s on 16 vCPUs (AMD EPYC)."]}}